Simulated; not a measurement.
{"formula": "Mg3Ir3Ga2", "space_group": "Immm", "property": "Mössbauer parameters", "of": {"nucleus": "193Ir"}, "method": {"name": "r²SCAN", "program": "dft", "known_error": "These runs use's own PAW data, which differ from the ground state's."}, "notes": ["Spin–orbit coupling is left out, which can move the gradients at and beside Ir. In our tests it moved some heavy elements' by next to nothing, and Bi's in Bi₂Se₃ by over half."], "structure": {"cell": {"a": 3.606, "b": 4.081, "c": 16.328}, "sites": [["Mg", "2a", 0, 0, 0], ["Mg", "4j", 0.5, 0, 0.3812], ["Ir", "2c", 0.5, 0.5, 0], ["Ir", "4j", 0.5, 0, 0.1411], ["Ga", "4i", 0, 0, 0.2515]], "relaxed_in": "r²SCAN", "starting_structure": "a calculated one from the Alexandria database"}, "values": {"sites": {"Ir1": {"isomer_shift_mm_per_s": -0.23, "quadrupole_splitting_mm_per_s": 2.9, "Vzz_1e21_V_per_m2": 18.4, "asymmetry": 0.35, "Vzz_axis": "along a"}, "Ir2": {"isomer_shift_mm_per_s": -0.09, "quadrupole_splitting_mm_per_s": 2.93, "Vzz_1e21_V_per_m2": 17.3, "asymmetry": 0.8, "Vzz_axis": "along a"}}, "mean_isomer_shift_mm_per_s": -0.13}, "ground_state": {"method": "r²SCAN", "program": "dft", "energy_above_hull_meV_per_atom": null, "magnetic_order": "none", "kind_of_order_is_decided_in_this_method": false}, "notes_on_the_results": {"notes": ["The parameters are for atoms at rest. Velocities are for the γ ray of 73 keV. The splitting has the sign of eQVzz, for the ground level's tabulated quadrupole moment Q of +751 mb (Stone, IAEA, INDC(NDS)-0833, 2021). A site's number counts its element's sites in the structure's order.", "By Löwdin's projections in the DFT code, Ir1's d orbitals hold 8.67 electrons, and dxy + dx²−y² − (dxz + dyz)/2 − dz² is −0.06, with z along the axis of Vzz; Ir2's d orbitals hold 8.38 electrons, and dxy + dx²−y² − (dxz + dyz)/2 − dz² is −0.06, with z along the axis of Vzz. These counts move charge from anions to cations, so they compare only between sites with like neighbours, and to about 0.03 electron. A positive imbalance makes Vzz more positive, but uneven p orbitals, which aren't counted, often outweigh it.", "The isomer shift is against Ir metal, from the density at the nucleus by a straight line that is fitted to the measured shifts of 7 sites. So few sites make the known error itself unsure, and five of them are complex ions, which we calculated in salts of our own choice.", "The remaining notes are on the crystal's structure and ground state.", "We don't give the energy above the hull, which is in doubt."]}, "run_times": {"this_property": ["r²SCAN single point with electric field gradients (8 atoms, 3,456 k-points): 78 s on 4 vCPUs (Intel Xeon).", "r²SCAN single point with electric field gradients on a coarser k-mesh as a check (8 atoms, 1,600 k-points): 34 s on 4 vCPUs (Intel Xeon).", "r²SCAN single point (8 atoms, 720 k-points): 43 s on 4 vCPUs (Intel Xeon).", "Together these used 10 vCPU-minutes."]}}